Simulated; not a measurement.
{"formula": "Mg2RhPd", "space_group": "P4/mmm", "property": "orbital make-up of the electronic states", "method": {"name": "r²SCAN, with Löwdin's projections of the states", "program": "our DFT code", "known_error": "In our tests on 61 crystals, our DFT code and VASP agreed within 0.05 eV on a centre and 1 point on a share nine times in ten, but another choice of orbitals often changes a share by 10 to 60% of itself, and typically moves a centre by 0.1 eV, or by 0.3 for an early metal's d and 0.7 for a metal's p."}, "notes": ["Our DFT code projects the states on free atoms' orbitals, made orthogonal by Löwdin's method, and our own script averages over energy, so counts and shares are approximate.", "A shell's centre is the mean energy of the middle 80% of its filled states, over all its element's atoms, and its marks are the means around their 10% and 90% points. Its count includes its share of the bonds, so a formally empty shell has one too.", "Energies are from the Fermi level, and states are counted down to −12 eV. A shell may have gaps between its marks, so its centre is a mean and needn't be a level. Weight in a distant band can pull a mark far out, and the centre too.", "Densities of states are of both spins, and are converged to about 5%, except beside narrow peaks and in dips. Those at the Fermi level are averaged over about 0.1 eV, so beside a steep edge they take in its tail."], "caution": "Some of these results are doubtful; see the notes after them.", "structure": {"cell": {"a": 4.381, "c": 3.149}, "sites": [["Mg", "2e", 0, 0.5, 0.5], ["Rh", "1a", 0, 0, 0], ["Pd", "1c", 0.5, 0.5, 0]], "relaxed_in": "r²SCAN", "starting_structure": "a calculated one from the Open Quantum Materials Database"}, "values": {"filled_shells": {"Rh 4d": {"electrons_per_atom": 8.9, "centre_eV": -1.7, "lower_mark_eV": -3.5, "upper_mark_eV": -0.7}, "Pd 4d": {"electrons_per_atom": 9.6, "centre_eV": -3.01, "lower_mark_eV": -4.1, "upper_mark_eV": -1.5}}, "states_at_the_fermi_level_per_eV_per_atom": 0.26, "mean_states_per_eV_per_atom_in_ranges_from_the_fermi_level": {"−1.5 to 0 eV": 1.04, "−0.3 to 0 eV": 0.33, "0 to 0.3 eV": 0.21, "0 to 1.5 eV": 0.25}, "shares_at_the_fermi_level_percent": {"Rh 4d": 34, "Pd 4d": 9, "the rest": 57}, "states_at_the_fermi_level_per_eV_per_atom_of_its_element": {"Rh 4d": 0.35, "Pd 4d": 0.095}}, "ground_state": {"method": "r²SCAN", "program": "our DFT code", "energy_above_hull_meV_per_atom": 0, "magnetic_order": "none"}, "notes_on_the_results": {"notes": ["Within 1.5 eV of the Fermi level the density of states, per eV and atom and averaged over about 0.1 eV, is highest (1.90) at −1.30 eV. It stays above half of that from −2.08 to −0.73 eV, which reaches beyond those 1.5 eV. Within 1.5 eV of the Fermi level it is lowest (0.16) at +0.75 eV.", "The rest of the states lies in shells that aren't named, such as most elements' outer s, or in no orbital, as between the atoms. At the Fermi level it is so large that the named shells are a poor description. Most metals' empty p shells aren't projected on, so their neighbours' counts and shares take in part of that weight."]}, "run_times": {"this_property": ["Our DFT code, r²SCAN single point with density of states (4 atoms, 704 k-points, 4,725-point k-mesh for the density of states): 14 s on 4 vCPUs (AMD EPYC)."]}}